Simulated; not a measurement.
{"formula": "NiMn2O6", "space_group": "C2/m", "property": "orbital make-up of the electronic states", "method": {"name": "r²SCAN+U+rVV10 (U = 2.4 eV on Ni and 1.7 eV on Mn), with Löwdin's projections of the states", "program": "our DFT code", "known_error": "In our tests on eleven compounds of Cr to Ni, VASP's U, which acts on other orbitals than our DFT code's, gave the d states 1 to 9 points more of the valence edge, in one made the lowest empty state another band's, and moved the d states' centre up by up to 0.4 eV and the anion's p down by up to 0.6 in the five where those were compared, while another choice of orbitals often changes a share by 10 to 60% of itself."}, "notes": ["Our DFT code projects the states on free atoms' orbitals, made orthogonal by Löwdin's method, and our own script averages over energy, so counts and shares are approximate.", "A shell's centre is the mean energy of the middle 80% of its filled states, over all its element's atoms, and its marks are the means around their 10% and 90% points. Its count includes its share of the bonds, so a formally empty shell has one too.", "What a shell has below the lowest energy that is counted, as in the 2s bands of N, O and F, is left out, so its count can be short.", "Energies are from the valence-band top, and states are counted down to −12 eV. A shell may have gaps between its marks, so its centre is a mean and needn't be a level. Weight in a distant band can pull a mark far out, and the centre too.", "The U lowers the filled states of the shell that it acts on and raises the empty ones, so these figures depend on its size.", "The shares of the highest filled and the lowest empty state are means over any states that are degenerate with them. Those within 0.3 eV can differ, since a flatter band nearby can outweigh that state.", "The rest of the states lies in shells that aren't named, such as most elements' outer s, or in no orbital, as between the atoms. Most metals' empty p shells aren't projected on, so their neighbours' counts and shares take in part of that weight.", "The remaining notes are on the crystal's structure and ground state.", "In our tests on oxides, the gap in r²SCAN with a U missed measured ones by 0.5 eV on average, and was about as often too wide as too narrow.", "r²SCAN+U+rVV10 can choose the wrong magnetic order, or give one to a crystal that really has none."], "structure": {"cell": {"a": 4.906, "b": 8.498, "c": 8.946, "beta": 100.5}, "sites": [["Ni", "2a", 0, 0, 0], ["Ni", "2d", 0, 0.5, 0.5], ["Mn", "4g", 0, 0.3334, 0], ["Mn", "4h", 0, 0.1666, 0.5], ["O", "4i", 0.1355, 0, 0.3925], ["O", "4i", 0.2925, 0, 0.8923], ["O", "8j", 0.1285, 0.3357, 0.3922], ["O", "8j", 0.1999, 0.1644, 0.1077]], "relaxed_in": "r²SCAN+U+rVV10 (U = 2.4 eV on Ni and 1.7 eV on Mn)", "starting_structure": "a calculated one from the Alexandria database"}, "values": {"filled_shells": {"Ni 3d": {"electrons_per_atom": 8.0, "centre_eV": -3.71, "lower_mark_eV": -5.8, "upper_mark_eV": -1.4}, "Mn 3d": {"electrons_per_atom": 4.8, "centre_eV": -3.8, "lower_mark_eV": -6.1, "upper_mark_eV": -1.3}, "O 2p": {"electrons_per_atom": 4.8, "centre_eV": -2.92, "lower_mark_eV": -5.6, "upper_mark_eV": -0.7}}, "shares_within_0.3_eV_of_the_valence_band_top_percent": {"O 2p": 84, "Mn 3d": 9, "Ni 3d": 4, "the rest": 2}, "shares_within_0.3_eV_of_the_conduction_band_bottom_percent": {"O 2p": 48, "Ni 3d": 39, "Mn 3d": 8, "the rest": 5}, "shares_of_the_highest_filled_state_percent": {"O 2p": 92, "Mn 3d": 5, "Ni 3d": 2, "the rest": 1}, "shares_of_the_lowest_empty_state_percent": {"O 2p": 43, "Ni 3d": 38, "Mn 3d": 13, "the rest": 6}, "other_spins_edge_below_the_valence_band_top_eV": 0.17, "other_spins_edge_above_the_conduction_band_bottom_eV": 0.37, "top_and_bottom_have_opposite_spins": false}, "ground_state": {"method": "r²SCAN+U+rVV10", "program": "our DFT code", "energy_above_hull_meV_per_atom": 146, "magnetic_order": "ferromagnetic", "kind_of_order_is_decided_in_this_method": false}, "notes_on_the_results": {"notes": ["The remaining notes are on the crystal's structure and ground state.", "The crystal's relaxation began in space group Cmce with 18 atoms in the primitive cell, and didn't keep that symmetry.", "Another structure of this formula, one built by analogy with a form of NiV₂O₆, in space group P-1, lies 25 meV per atom below the crystal."]}, "run_times": {"this_property": ["Our DFT code, r²SCAN+U+rVV10 single point with density of states (36 atoms, 45 k-points, 588-point k-mesh for the density of states, spin-polarised): 5.9 min on 16 vCPUs (AMD EPYC)."]}}